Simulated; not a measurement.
{"formula": "ScRuZn2", "space_group": "I4/mmm", "property": "optical response and colour of a metal", "method": {"name": "r²SCAN", "program": "dft", "known_error": "In our tests on 21 metals, its reflectance near 633 nm missed the measured one by 4 percentage points in the median, but by 19 to 28 in copper, TiN and AuAl₂, and in an earlier test by 38 in VN."}, "notes": ["The spectrum is that of independent particles, without local fields or spin–orbit coupling. The free electrons' damping isn't calculated, but taken as 0.1 eV. The transitions between bands are smeared by 0.1 eV, and their lifetimes, which would smooth peaks and dips, are left out.", "A reflectance is a flat surface's at normal incidence, and the colour is that of its mirror reflection in daylight. They and ε are means over polarisations. The film is free-standing and has that mean ε, and the sunlight is AM1.5G. The sphere is far smaller than the wavelength, and a value for a range is a mean over photon energy.", "The lowest plasmon is taken as the first energy at which ε₁ rises through zero with an ε₂ under 2, or under 5 if that zero is sharp. The strongest peak of energy loss can lie far higher. Over 8 eV ε₁ often grazes zero, so the plasmon can be many eV wide, and another zero could have counted. Its energy hasn't been tested against measurement."], "values": {"unscreened_plasma_energy_of_free_electrons_eV": 5.07, "least_unscreened_plasma_energy_over_polarisations_eV": 4.34, "polarisation_of_plasmon_and_onset": "across c", "lowest_plasmon_eV": 15.17, "interband_onset_eV": null, "reflectance_percent": {"450 nm": 57, "550 nm": 51, "633 nm": 45, "650 nm": 45}, "permittivity_at_633_nm": {"ε1": 17, "ε2": 15}, "interband_ε2": {"0.5 eV": 7.7, "0.75 eV": 4.4, "1 eV": 4.0, "1.25 eV": 6.9, "1.5 eV": 13, "2 eV": 15, "3 eV": 33, "5 eV": 7.2}, "colour_CIELAB": {"L*": 76, "a*": -2, "b*": -7, "C*": 7}, "sunlight_absorbed_by_an_opaque_piece_percent": 49, "daylight_through_a_10_nm_film_percent": 19, "width_of_hyperbolic_range_eV": 0.0, "absorption_of_a_small_sphere_in_water_um2_per_um3": {"400 to 700 nm": 6.8, "700 to 1350 nm": 6.2}, "mean_interband_ε2_from_800_to_2500_nm": 6.7}, "structure": {"cell": {"a": 3.81, "c": 8.241}, "sites": [["Sc", "2a", 0, 0, 0], ["Ru", "2b", 0, 0, 0.5], ["Zn", "4d", 0, 0.5, 0.25]], "relaxed_in": "r²SCAN", "starting_structure": "a calculated one from the Alexandria database"}, "ground_state": {"method": "r²SCAN", "program": "dft", "energy_above_hull_meV_per_atom": 0, "magnetic_order": "none"}, "notes_on_the_results": {"notes": ["The free electrons' plasma energy is 5.07 eV (5.4 across c and 4.3 along c). The plasmon is given for light polarised across c, where the crystal conducts best. That polarisation's ε₁ first rises through zero at 1.07 eV, but with an ε₂ of 6.1 that is too damped to count as a plasmon. The lowest zero that is sharp, or has little loss, is the plasmon at 15.17 eV. By axis, the lowest plasmons are: none under 8 eV (a zero at 1.07 eV is too damped) across c and 7.12 eV (a zero at 0.93 eV is too damped) along c.", "Up to 8 eV, the mean ε₂ of the transitions between bands has local peaks of 33 at 2.9 eV and 6.1 at 7.5 eV. For light polarised across c, the ε₂ of the transitions between bands is already over 1 at 0.3 eV, the lowest energy that is looked at, so no onset is given. A clear window, in which it stays under 1 just above the plasmon, is looked for only where the plasmon lies under 5 eV.", "Between 0.5 and 5 eV, a small sphere of it in water absorbs with its most prominent peak at 1.02 eV, where its cross-section for each volume is 15 μm² per μm³ and ε is −3.4 + 6.0i for the polarisation that absorbs most. By 5 eV that cross-section has risen further, to 73. The sphere's plasmon needs ε₁ near −3.5 and a small ε₂.", "From 7.13 eV to 7.58 eV, ε₁ is negative for one polarisation and positive for another, and that is the widest of several such stretches. But to count as hyperbolic it has to be larger in size than ε₂ in both, and no such range is 0.05 eV wide. Within that stretch it comes nearest at 7.41 eV, where ε is −1.5 + 6.9i across c and 0.83 + 3.9i along c."]}, "run_times": {"this_property": ["r²SCAN single point with independent-particle optics (4 atoms, 972 k-points, 29 empty bands): 8.4 min on 4 vCPUs (AMD EPYC)."]}}